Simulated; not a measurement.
{"pair": "Ca–Cr", "atomic_numbers": [20, 24], "series": ["Short-range repulsion between Ca and another atom", "Short-range repulsion between Cr and another atom"], "about": "The energy of two neutral atoms as they're pushed together, over that of the separate atoms in the same method. It sets how an ion scatters and slows in plasma etching, sputtering and implantation. Each value is that of the lowest electronic state found with the nuclei at rest. A real collision can be too fast to stay in that state, and can eject electrons, and in a solid the neighbours change the last few eV.", "method": "All-electron calculations in PySCF, spin-unrestricted, with scalar relativity (spin-free X2C), Gaussian nuclei, density fitting and no spin–orbit coupling. The basis is Dyall's uncontracted all-electron triple-zeta one, to which we added even-tempered diffuse functions, and d and f functions in its gaps. It has no counterpoise correction. Of the functionals, r²SCAN is the main one, and only ωB97M-V has a term for dispersion.", "search": "At each distance r²SCAN searched the spins and the numbers of filled σ, π, δ and φ orbitals, in the like double-zeta basis, with real orbitals and the symmetry C2v. It moved one electron at a time, tried the neighbouring distances' configurations and orbitals, and tried opposite spins on the two atoms. The other methods ranked up to twelve of its configurations within 2 eV of its lowest, in that basis. Its own lowest few and each of theirs were then run in the triple-zeta basis, where each method gives its lowest. They all start from r²SCAN's orbitals, so they can miss a state that it puts higher or lacks, as where Hartree–Fock would part the two spins further, or slide into another of the same symmetry. No solution's stability was tested, so one may be a saddle point, and too high. For each free atom, up to eight within 2 eV were run in every method. A d-block atom was also run from every high-spin filling of its s and d orbitals, and of their hybrids. Under about 100 eV, Hartree–Fock then made a like search of its own for the pair, and gives the lower of its two results. MP2 and CCSD(T) weren't run on that search's states.", "correlated_methods": "CCSD(T) is unrestricted MP2 in the triple-zeta basis, plus the difference between CCSD(T) and MP2 in the double-zeta one, without its highest empty orbitals. For the pair it's the lowest over the configurations that are lowest in r²SCAN, ωB97M-V or MP2. A run with an amplitude over 0.6 has broken down, and isn't counted, for the pair or for an atom. CCSD(T) also needs the same Hartree–Fock determinant in both bases. So under 100 eV it isn't given where a jump in the difference between their MP2 correlation energies suggests otherwise, as at about 0.2% of points. MP2 and CCSD(T) correlate the outer 24 of the 44 electrons, and are given only at distances where a gap still lies between those and the rest. In MP2 tests of four heavy pairs that freeze shallow shells, that raised the repulsion by up to 4% at 20 to 110 eV, and by up to 16% at a few eV.", "formulas": "ZBL, Kr–C and Molière aren't calculations of this pair. They're the general screened Coulomb formulas that simulators of sputtering and implantation use, with the last two on Firsov's screening length, as in SDTrimSP's manual (Mutzke et al., report IPP 2019-02).", "numerical_checks": "A sample of 89 pairs was searched again, about twice as widely. Atoms with open d shells are the hardest to search, and there is one such atom in 39 of those pairs, and two in 14. Of the sample's 1845 distances, the second search was over 0.05 eV lower at 5 (at worst by 0.08 eV, for Mg–La at 2.2 Å, or 4% of its energy of 2.11 eV), and the first at 4 (at worst by 0.12 eV, for Br–Zr at 2 Å, or 7.1% of its energy of -1.67 eV). At 24 test geometries of 12 pairs, a much finer grid, exact integrals on the same density, and dropping fewer nearly dependent functions each moved r²SCAN's repulsion by at most 0.004 eV, and at most 0.7%.", "lab_check": "This sort of pair hasn't been checked against measurements, which we have only for pairs of noble gases. Pairs of noble gases missed our check against 26 curves of 14 pairs, which were fitted to the scattering of fast beams between 1954 and 1974, and mostly come from one review (Leonas, Sov. Phys. Usp. 15, 266 (1973)). At the middles of those curves, from 0.4 to 78 eV, r²SCAN's closest approach is off by a mean 5.4% (the mark was 5%, the signed mean is +3.7% and the worst 13%), CCSD(T)'s by 5.4% and the ZBL formula's by 9.7%. In its changes between pairs, of a mean 0.61 Å, r²SCAN is off by 21% (the mark was a third), with the right sign in 219 of the 222 over 0.1 Å.", "doubts": ["Some of these results are doubtful; see the notes after them."], "free_atoms_in_r²SCAN": {"Ca": {"spin": 0, "highest_filled_level_eV": -3.83}, "Cr": {"spin": 6, "highest_filled_level_eV": -3.82}}, "energies_eV": [{"distance_Å": 0.2, "r²SCAN": 9153.7, "LDA": 9134.4, "PBE0": 9151.0, "ωB97M-V": 9155.2, "Hartree–Fock": 9166.7, "ZBL": 8949.3, "Kr–C": 9089.7, "Molière": 8795.7}, {"distance_Å": 0.25, "r²SCAN": 5728.5, "LDA": 5713.2, "PBE0": 5726.1, "ωB97M-V": 5729.5, "Hartree–Fock": 5737.1, "MP2": 5734.7, "CCSD(T)": 5735.0, "ZBL": 5560.0, "Kr–C": 5721.2, "Molière": 5632.9}, {"distance_Å": 0.3, "r²SCAN": 3739.3, "LDA": 3726.0, "PBE0": 3738.4, "ωB97M-V": 3740.8, "Hartree–Fock": 3751.2, "MP2": 3742.1, "CCSD(T)": 3744.6, "ZBL": 3653.2, "Kr–C": 3809.2, "Molière": 3849.7}, {"distance_Å": 0.35, "r²SCAN": 2515.3, "LDA": 2503.3, "PBE0": 2514.0, "ωB97M-V": 2516.3, "Hartree–Fock": 2523.9, "MP2": 2518.3, "CCSD(T)": 2519.6, "ZBL": 2501.9, "Kr–C": 2638.7, "Molière": 2754.4}, {"distance_Å": 0.4, "r²SCAN": 1748.3, "LDA": 1737.9, "PBE0": 1747.2, "ωB97M-V": 1749.3, "Hartree–Fock": 1755.6, "MP2": 1751.0, "CCSD(T)": 1752.1, "ZBL": 1769.9, "Kr–C": 1883.4, "Molière": 2037.2}, {"distance_Å": 0.45, "r²SCAN": 1259.5, "LDA": 1250.4, "PBE0": 1258.7, "ωB97M-V": 1260.6, "Hartree–Fock": 1266.4, "MP2": 1262.0, "CCSD(T)": 1263.1, "ZBL": 1285.1, "Kr–C": 1376.5, "Molière": 1543.8}, {"distance_Å": 0.5, "r²SCAN": 937.4, "LDA": 929.6, "PBE0": 936.9, "ωB97M-V": 938.5, "Hartree–Fock": 944.0, "MP2": 939.6, "CCSD(T)": 940.7, "ZBL": 953.5, "Kr–C": 1025.9, "Molière": 1191.5}, {"distance_Å": 0.6, "r²SCAN": 536.5, "LDA": 530.5, "PBE0": 536.8, "ωB97M-V": 537.7, "Hartree–Fock": 545.4, "MP2": 537.3, "CCSD(T)": 539.5, "ZBL": 552.3, "Kr–C": 597.5, "Molière": 737.7}, {"distance_Å": 0.7, "r²SCAN": 295.3, "LDA": 290.2, "PBE0": 295.7, "ωB97M-V": 296.4, "Hartree–Fock": 304.2, "MP2": 294.9, "CCSD(T)": 297.6, "ZBL": 336.9, "Kr–C": 365.7, "Molière": 473.2}, {"distance_Å": 0.8, "r²SCAN": 171.6, "LDA": 167.0, "PBE0": 172.1, "ωB97M-V": 172.6, "Hartree–Fock": 181.0, "MP2": 170.4, "CCSD(T)": 173.5, "ZBL": 213.6, "Kr–C": 232.6, "Molière": 310.8}, {"distance_Å": 0.9, "r²SCAN": 109.3, "LDA": 105.1, "PBE0": 109.9, "ωB97M-V": 110.4, "Hartree–Fock": 118.1, "MP2": 107.8, "CCSD(T)": 111.1, "ZBL": 139.5, "Kr–C": 152.4, "Molière": 207.6}, {"distance_Å": 1.0, "r²SCAN": 70.22, "LDA": 66.81, "PBE0": 70.66, "ωB97M-V": 71.07, "Hartree–Fock": 78.64, "MP2": 69.79, "CCSD(T)": 72.01, "ZBL": 93.33, "Kr–C": 102.2, "Molière": 140.5}, {"distance_Å": 1.1, "r²SCAN": 45.15, "LDA": 41.97, "PBE0": 45.67, "ωB97M-V": 46.01, "Hartree–Fock": 53.92, "MP2": 44.36, "CCSD(T)": 46.88, "ZBL": 63.69, "Kr–C": 69.82, "Molière": 96.08}, {"distance_Å": 1.2, "r²SCAN": 29.15, "LDA": 26.18, "PBE0": 29.76, "ωB97M-V": 30.04, "Hartree–Fock": 37.66, "MP2": 28.08, "CCSD(T)": 30.79, "ZBL": 44.23, "Kr–C": 48.38, "Molière": 66.25}, {"distance_Å": 1.3, "r²SCAN": 18.78, "LDA": 16.01, "PBE0": 19.45, "ωB97M-V": 19.67, "Hartree–Fock": 26.67, "MP2": 18.04, "CCSD(T)": 20.37, "ZBL": 31.2, "Kr–C": 33.91, "Molière": 46.0}, {"distance_Å": 1.4, "r²SCAN": 12.15, "LDA": 9.582, "PBE0": 12.84, "ωB97M-V": 13.01, "Hartree–Fock": 19.32, "MP2": 11.88, "CCSD(T)": 13.65, "ZBL": 22.33, "Kr–C": 23.98, "Molière": 32.14}, {"distance_Å": 1.5, "r²SCAN": 8.037, "LDA": 5.674, "PBE0": 8.74, "ωB97M-V": 8.845, "Hartree–Fock": 14.26, "MP2": 8.062, "CCSD(T)": 9.378, "ZBL": 16.18, "Kr–C": 17.09, "Molière": 22.56}, {"distance_Å": 1.6, "r²SCAN": 5.53, "LDA": 3.427, "PBE0": 6.183, "ωB97M-V": 6.342, "Hartree–Fock": 10.59, "MP2": 6.385, "CCSD(T)": 6.789, "ZBL": 11.88, "Kr–C": 12.26, "Molière": 15.91}, {"distance_Å": 1.8, "r²SCAN": 2.732, "LDA": 1.282, "PBE0": 3.38, "ωB97M-V": 3.555, "Hartree–Fock": 6.229, "MP2": 3.508, "ZBL": 6.607, "Kr–C": 6.395, "Molière": 8.006}, {"distance_Å": 2.0, "r²SCAN": 1.523, "LDA": 0.433, "PBE0": 2.113, "ωB97M-V": 2.29, "Hartree–Fock": 3.859, "MP2": 2.593, "CCSD(T)": 2.417, "ZBL": 3.819, "Kr–C": 3.387, "Molière": 4.078}, {"distance_Å": 2.2, "r²SCAN": 0.824, "LDA": 0.081, "PBE0": 1.134, "ωB97M-V": 1.104, "Hartree–Fock": 2.432, "MP2": 1.374, "CCSD(T)": 1.18, "ZBL": 2.279, "Kr–C": 1.815, "Molière": 2.098}, {"distance_Å": 2.4, "r²SCAN": 0.118, "LDA": -0.48, "PBE0": 0.356, "ωB97M-V": 0.33, "Hartree–Fock": 1.531, "MP2": 0.59, "CCSD(T)": 0.395, "ZBL": 1.395, "Kr–C": 0.981, "Molière": 1.088}, {"distance_Å": 2.6, "r²SCAN": -0.312, "LDA": -0.826, "PBE0": -0.114, "ωB97M-V": -0.12, "Hartree–Fock": 0.895, "MP2": 0.116, "CCSD(T)": -0.069, "ZBL": 0.873, "Kr–C": 0.534, "Molière": 0.569}], "closest_approach": {"about": "The turning point of a head-on collision with that energy in the centre-of-mass frame, by interpolating each method's energies.", "values": [{"energy_eV": 1, "distance_Å": {"r²SCAN": 2.148, "LDA": 1.85, "PBE0": 2.231, "ωB97M-V": 2.222, "Hartree–Fock": 2.561, "MP2": 2.285, "CCSD(T)": 2.238, "ZBL": 2.541, "Kr–C": 2.394, "Molière": 2.426}, "formulas'_errors_in_%_of_r²SCAN's_distance": {"ZBL": 18.3, "Kr–C": 11.4, "Molière": 12.9}, "of_the_methods_but_Hartree–Fock": {"spread_in_%_of_r²SCAN's_distance": 20.3, "against_ZBL": "all stop the atoms closer together"}}, {"energy_eV": 3, "distance_Å": {"r²SCAN": 1.771, "LDA": 1.628, "PBE0": 1.849, "ωB97M-V": 1.878, "Hartree–Fock": 2.109, "MP2": 1.906, "ZBL": 2.092, "Kr–C": 2.039, "Molière": 2.092}, "formulas'_errors_in_%_of_r²SCAN's_distance": {"ZBL": 18.1, "Kr–C": 15.1, "Molière": 18.1}, "of_the_methods_but_Hartree–Fock": {"spread_in_%_of_r²SCAN's_distance": 15.7, "against_ZBL": "all stop the atoms closer together"}}, {"energy_eV": 10, "distance_Å": {"r²SCAN": 1.446, "LDA": 1.392, "PBE0": 1.464, "ωB97M-V": 1.467, "Hartree–Fock": 1.62, "MP2": 1.441, "CCSD(T)": 1.482, "ZBL": 1.657, "Kr–C": 1.662, "Molière": 1.735}, "formulas'_errors_in_%_of_r²SCAN's_distance": {"ZBL": 14.6, "Kr–C": 14.9, "Molière": 20.0}, "of_the_methods_but_Hartree–Fock": {"spread_in_%_of_r²SCAN's_distance": 6.2, "against_ZBL": "all stop the atoms closer together"}}, {"energy_eV": 30, "distance_Å": {"r²SCAN": 1.193, "LDA": 1.171, "PBE0": 1.198, "ωB97M-V": 1.2, "Hartree–Fock": 1.265, "MP2": 1.185, "CCSD(T)": 1.206, "ZBL": 1.312, "Kr–C": 1.335, "Molière": 1.419}, "formulas'_errors_in_%_of_r²SCAN's_distance": {"ZBL": 9.9, "Kr–C": 11.9, "Molière": 18.9}, "of_the_methods_but_Hartree–Fock": {"spread_in_%_of_r²SCAN's_distance": 2.9, "against_ZBL": "all stop the atoms closer together"}}, {"energy_eV": 100, "distance_Å": {"r²SCAN": 0.92, "LDA": 0.911, "PBE0": 0.921, "ωB97M-V": 0.922, "Hartree–Fock": 0.94, "MP2": 0.917, "CCSD(T)": 0.924, "ZBL": 0.982, "Kr–C": 1.006, "Molière": 1.089}, "formulas'_errors_in_%_of_r²SCAN's_distance": {"ZBL": 6.8, "Kr–C": 9.3, "Molière": 18.4}, "of_the_methods_but_Hartree–Fock": {"spread_in_%_of_r²SCAN's_distance": 1.4, "against_ZBL": "all stop the atoms closer together"}}, {"energy_eV": 300, "distance_Å": {"r²SCAN": 0.697, "LDA": 0.694, "PBE0": 0.697, "ωB97M-V": 0.698, "Hartree–Fock": 0.703, "MP2": 0.697, "CCSD(T)": 0.699, "ZBL": 0.725, "Kr–C": 0.743, "Molière": 0.809}, "formulas'_errors_in_%_of_r²SCAN's_distance": {"ZBL": 3.9, "Kr–C": 6.5, "Molière": 16.0}, "of_the_methods_but_Hartree–Fock": {"spread_in_%_of_r²SCAN's_distance": 0.6, "against_ZBL": "all stop the atoms closer together"}}, {"energy_eV": 1000, "distance_Å": {"r²SCAN": 0.4889, "LDA": 0.4875, "PBE0": 0.4888, "ωB97M-V": 0.4891, "Hartree–Fock": 0.49, "MP2": 0.4893, "CCSD(T)": 0.4895, "ZBL": 0.4918, "Kr–C": 0.504, "Molière": 0.535}, "formulas'_errors_in_%_of_r²SCAN's_distance": {"ZBL": 0.6, "Kr–C": 3.2, "Molière": 9.5}, "of_the_methods_but_Hartree–Fock": {"spread_in_%_of_r²SCAN's_distance": 0.4, "against_ZBL": "all stop the atoms closer together"}}, {"energy_eV": 3000, "distance_Å": {"r²SCAN": 0.3273, "LDA": 0.3268, "PBE0": 0.3272, "ωB97M-V": 0.3273, "Hartree–Fock": 0.3277, "MP2": 0.3274, "CCSD(T)": 0.3275, "ZBL": 0.3254, "Kr–C": 0.332, "Molière": 0.3367}, "formulas'_errors_in_%_of_r²SCAN's_distance": {"ZBL": -0.6, "Kr–C": 1.4, "Molière": 2.9}, "of_the_methods_but_Hartree–Fock": {"spread_in_%_of_r²SCAN's_distance": 0.2, "against_ZBL": "all stop the atoms farther apart"}}]}, "momentum_transfer_cross_section": {"about": "The classical scattering integral of 1 − cos θ over the impact area, at that energy in the centre-of-mass frame, by our own quadrature. A calculated curve counts only where it's positive, so the pair's attraction is left out. The nuclear stopping is the energy that the moving atom loses to one at rest, integrated over the impact area, and so is that area times half its loss in a head-on collision. It's for the elements' mean masses, and leaves out electronic stopping.", "values": [{"energy_eV": 100, "area_Å²": {"r²SCAN": 3.14, "LDA": 3.08, "PBE0": 3.15, "ωB97M-V": 3.15, "MP2": 3.11, "CCSD(T)": 3.17, "ZBL": 3.63, "Kr–C": 3.81, "Molière": 4.42}, "formulas'_errors_in_%_of_r²SCAN's_area": {"ZBL": 15.7, "Kr–C": 21.2, "Molière": 40.6}, "nuclear_stopping": {"Ca on Cr": {"energy_in_the_laboratory_eV": 177, "eV_Å²": {"r²SCAN": 273.0, "ZBL": 316.0}}, "Cr on Ca": {"energy_in_the_laboratory_eV": 230, "eV_Å²": {"r²SCAN": 355.0, "ZBL": 410.0}}}}, {"energy_eV": 300, "area_Å²": {"r²SCAN": 1.84, "LDA": 1.82, "PBE0": 1.84, "ωB97M-V": 1.84, "MP2": 1.83, "CCSD(T)": 1.84, "ZBL": 2.05, "Kr–C": 2.15, "Molière": 2.55}, "formulas'_errors_in_%_of_r²SCAN's_area": {"ZBL": 11.4, "Kr–C": 17.1, "Molière": 38.9}, "nuclear_stopping": {"Ca on Cr": {"energy_in_the_laboratory_eV": 531, "eV_Å²": {"r²SCAN": 480.0, "ZBL": 535.0}}, "Cr on Ca": {"energy_in_the_laboratory_eV": 689, "eV_Å²": {"r²SCAN": 623.0, "ZBL": 694.0}}}}, {"energy_eV": 1000, "area_Å²": {"r²SCAN": 0.967, "LDA": 0.962, "PBE0": 0.967, "ωB97M-V": 0.968, "MP2": 0.968, "CCSD(T)": 0.969, "ZBL": 0.989, "Kr–C": 1.04, "Molière": 1.21}, "formulas'_errors_in_%_of_r²SCAN's_area": {"ZBL": 2.3, "Kr–C": 7.7, "Molière": 25.0}, "nuclear_stopping": {"Ca on Cr": {"energy_in_the_laboratory_eV": 1771, "eV_Å²": {"r²SCAN": 842.0, "ZBL": 861.0}}, "Cr on Ca": {"energy_in_the_laboratory_eV": 2297, "eV_Å²": {"r²SCAN": 1090.0, "ZBL": 1120.0}}}}, {"energy_eV": 3000, "area_Å²": {"r²SCAN": 0.457, "LDA": 0.455, "PBE0": 0.457, "ωB97M-V": 0.457, "MP2": 0.458, "CCSD(T)": 0.458, "ZBL": 0.458, "Kr–C": 0.48, "Molière": 0.518}, "formulas'_errors_in_%_of_r²SCAN's_area": {"ZBL": 0.2, "Kr–C": 5.0, "Molière": 13.4}, "nuclear_stopping": {"Ca on Cr": {"energy_in_the_laboratory_eV": 5312, "eV_Å²": {"r²SCAN": 1190.0, "ZBL": 1200.0}}, "Cr on Ca": {"energy_in_the_laboratory_eV": 6892, "eV_Å²": {"r²SCAN": 1550.0, "ZBL": 1550.0}}}}]}, "electronic_states": {"about": "In r²SCAN. The screening is the energy as a share of the bare nuclei's repulsion. The spin is the excess of electrons with one spin over those with the other, or 2S. Where S² is well over S(S + 1), the determinant mixes several spin states, and its spin needn't be the true ground state's. Other methods' spins are given where their lowest configuration's differs. A dipole is positive if the second atom's end is. The next configuration's energy is over the lowest's, and is given only where one that was run lies within 1 eV. It has to differ in its numbers of σ, π, δ or φ electrons, or of doubly filled orbitals.", "values": [{"distance_Å": 0.2, "screening": 0.265, "electrons": "20 σ, 20 π, 4 δ", "spin": 0, "S²": 0.0, "highest_filled_level_eV": -7.76, "dipole_D": -2.5, "starts_tried": 4}, {"distance_Å": 0.25, "screening": 0.207, "electrons": "20 σ, 20 π, 4 δ", "spin": 0, "S²": 0.0, "highest_filled_level_eV": -6.72, "dipole_D": -2.85, "starts_tried": 5}, {"distance_Å": 0.3, "screening": 0.162, "electrons": "20 σ, 20 π, 4 δ", "spin": 0, "S²": 0.0, "highest_filled_level_eV": -5.85, "dipole_D": -3.25, "starts_tried": 5}, {"distance_Å": 0.35, "screening": 0.127, "electrons": "20 σ, 20 π, 4 δ", "spin": 0, "S²": 0.0, "highest_filled_level_eV": -4.17, "dipole_D": -2.84, "starts_tried": 8}, {"distance_Å": 0.4, "screening": 0.101, "electrons": "20 σ, 20 π, 4 δ", "spin": 0, "S²": 0.0, "highest_filled_level_eV": -4.02, "dipole_D": -2.7, "starts_tried": 8}, {"distance_Å": 0.45, "screening": 0.082, "electrons": "20 σ, 20 π, 4 δ", "spin": 0, "S²": 0.0, "highest_filled_level_eV": -4.01, "dipole_D": -2.69, "starts_tried": 8}, {"distance_Å": 0.5, "screening": 0.0678, "electrons": "20 σ, 20 π, 4 δ", "spin": 0, "S²": 0.0, "highest_filled_level_eV": -4.03, "dipole_D": -2.65, "starts_tried": 8}, {"distance_Å": 0.6, "screening": 0.0466, "electrons": "20 σ, 20 π, 4 δ", "spin": 0, "S²": 0.0, "highest_filled_level_eV": -4.22, "dipole_D": 1.59, "starts_tried": 6}, {"distance_Å": 0.7, "screening": 0.0299, "electrons": "20 σ, 20 π, 4 δ", "spin": 0, "S²": 0.0, "highest_filled_level_eV": -6.85, "dipole_D": 2.13, "starts_tried": 6}, {"distance_Å": 0.8, "screening": 0.0199, "electrons": "20 σ, 20 π, 4 δ", "spin": 0, "S²": 0.0, "highest_filled_level_eV": -6.1, "dipole_D": 1.49, "starts_tried": 8}, {"distance_Å": 0.9, "screening": 0.0142, "electrons": "21 σ, 20 π, 3 δ", "spin": 2, "S²": 2.01, "highest_filled_level_eV": -5.32, "dipole_D": 0.91, "spin_in_other_methods": {"LDA": 0, "MP2": 0, "CCSD(T)": 0}, "next_configuration_eV": 0.21, "starts_tried": 17}, {"distance_Å": 1.0, "screening": 0.0102, "electrons": "22 σ, 19 π, 3 δ", "spin": 2, "S²": 2.0, "highest_filled_level_eV": -4.38, "dipole_D": 1.03, "next_configuration_eV": 0.05, "starts_tried": 19}, {"distance_Å": 1.1, "screening": 0.00719, "electrons": "22 σ, 20 π, 2 δ", "spin": 0, "S²": 1.0, "highest_filled_level_eV": -4.3, "dipole_D": 0.9, "spin_in_other_methods": {"LDA": 2, "PBE0": 2, "ωB97M-V": 2, "Hartree–Fock": 2, "MP2": 2, "CCSD(T)": 2}, "next_configuration_eV": 0.42, "starts_tried": 19}, {"distance_Å": 1.2, "screening": 0.00506, "electrons": "22 σ, 20 π, 2 δ", "spin": 0, "S²": 1.0, "highest_filled_level_eV": -3.72, "dipole_D": 0.35, "spin_in_other_methods": {"LDA": 2, "PBE0": 2, "ωB97M-V": 2, "Hartree–Fock": 4, "MP2": 2, "CCSD(T)": 2}, "next_configuration_eV": 0.68, "starts_tried": 18}, {"distance_Å": 1.3, "screening": 0.00353, "electrons": "22 σ, 20 π, 2 δ", "spin": 0, "S²": 1.0, "highest_filled_level_eV": -3.29, "dipole_D": -0.3, "spin_in_other_methods": {"LDA": 2, "PBE0": 2, "ωB97M-V": 2, "Hartree–Fock": 4, "CCSD(T)": 2}, "next_configuration_eV": 0.75, "starts_tried": 22}, {"distance_Å": 1.4, "screening": 0.00246, "electrons": "22 σ, 20 π, 2 δ", "spin": 0, "S²": 1.0, "highest_filled_level_eV": -3.0, "dipole_D": -0.99, "spin_in_other_methods": {"LDA": 2, "PBE0": 2, "ωB97M-V": 2, "Hartree–Fock": 4, "MP2": 2, "CCSD(T)": 2}, "next_configuration_eV": 0.65, "starts_tried": 23}, {"distance_Å": 1.5, "screening": 0.00174, "electrons": "22 σ, 20 π, 2 δ", "spin": 0, "S²": 1.0, "highest_filled_level_eV": -2.87, "dipole_D": -1.68, "spin_in_other_methods": {"LDA": 2, "PBE0": 2, "ωB97M-V": 2, "Hartree–Fock": 6, "MP2": 2, "CCSD(T)": 2}, "next_configuration_eV": 0.27, "starts_tried": 32}, {"distance_Å": 1.6, "screening": 0.00128, "electrons": "23 σ, 19 π, 2 δ", "spin": 4, "S²": 6.08, "highest_filled_level_eV": -3.13, "dipole_D": -4.26, "spin_in_other_methods": {"LDA": 2, "ωB97M-V": 2, "Hartree–Fock": 6, "MP2": 2}, "next_configuration_eV": 0.14, "starts_tried": 21}, {"distance_Å": 1.8, "screening": 0.000712, "electrons": "23 σ, 19 π, 2 δ", "spin": 4, "S²": 6.24, "highest_filled_level_eV": -2.93, "dipole_D": -3.82, "spin_in_other_methods": {"Hartree–Fock": 6}, "next_configuration_eV": 0.65, "starts_tried": 19}, {"distance_Å": 2.0, "screening": 0.000441, "electrons": "23 σ, 19 π, 2 δ", "spin": 4, "S²": 6.53, "highest_filled_level_eV": -2.64, "dipole_D": -2.92, "spin_in_other_methods": {"Hartree–Fock": 6, "MP2": 6, "CCSD(T)": 6}, "next_configuration_eV": 0.37, "starts_tried": 23}, {"distance_Å": 2.2, "screening": 0.000262, "electrons": "24 σ, 18 π, 2 δ", "spin": 6, "S²": 12.05, "highest_filled_level_eV": -3.26, "dipole_D": -0.13, "spin_in_other_methods": {"LDA": 4}, "next_configuration_eV": 0.07, "starts_tried": 21}, {"distance_Å": 2.4, "screening": 4.09e-05, "electrons": "24 σ, 18 π, 2 δ", "spin": 6, "S²": 12.04, "highest_filled_level_eV": -3.28, "dipole_D": -0.08, "next_configuration_eV": 0.43, "starts_tried": 20}, {"distance_Å": 2.6, "screening": -0.000118, "electrons": "24 σ, 18 π, 2 δ", "spin": 6, "S²": 12.03, "highest_filled_level_eV": -3.33, "dipole_D": -0.1, "next_configuration_eV": 0.66, "starts_tried": 20}]}, "convergence_with_the_basis": [{"distance_Å": 0.35, "r²SCAN_eV": {"double_zeta": 2545.6, "triple_zeta": 2515.3, "quadruple_zeta": 2513.8}, "triple_over_quadruple_in_%": 0.1}, {"distance_Å": 0.7, "r²SCAN_eV": {"double_zeta": 303.1, "triple_zeta": 295.3, "quadruple_zeta": 294.8}, "triple_over_quadruple_in_%": 0.2}, {"distance_Å": 1.2, "r²SCAN_eV": {"double_zeta": 30.28, "triple_zeta": 29.15, "quadruple_zeta": 29.05}, "triple_over_quadruple_in_%": 0.4}, {"distance_Å": 1.8, "r²SCAN_eV": {"double_zeta": 2.86, "triple_zeta": 2.732, "quadruple_zeta": 2.711}, "triple_over_quadruple_in_%": 0.8}], "against_VASP": {"about": "How close VASP's PAW files can come. These are other runs than those above: r²SCAN without spin and with Fermi smearing of 0.3 eV, for the pair and its atoms, so that both codes treat spin and occupations alike. The values are free energies. VASP had its PBE-made files, a cubic box of 11 Å and the stated cutoff. Its error is against PySCF with all electrons, and includes those of its frozen cores, its overlapping spheres, its cutoff and its box, and that of PySCF's basis. The box's reached 3.5% in tests with Cs, at 3 eV. VASP's error is given as a percentage only where the all-electron repulsion is over 3 eV. A null is a run that didn't converge or finish, as VASP's may not where its spheres overlap far.", "values": [{"distance_Å": 0.8, "all_electrons_eV": 167.1, "VASP_eV": {"Ca_pv and Cr at 400 eV": 100.9, "Ca_sv and Cr_pv at 400 eV": 209.7, "Ca_sv_GW and Cr_sv_GW at 900 eV": 234.2}, "error_in_%": {"Ca_pv and Cr at 400 eV": -39.6, "Ca_sv and Cr_pv at 400 eV": 25.5, "Ca_sv_GW and Cr_sv_GW at 900 eV": 40.2}}, {"distance_Å": 0.9, "all_electrons_eV": 104.6, "VASP_eV": {"Ca_pv and Cr at 400 eV": 59.48, "Ca_sv and Cr_pv at 400 eV": 123.0, "Ca_sv_GW and Cr_sv_GW at 900 eV": 141.7}, "error_in_%": {"Ca_pv and Cr at 400 eV": -43.1, "Ca_sv and Cr_pv at 400 eV": 17.5, "Ca_sv_GW and Cr_sv_GW at 900 eV": 35.4}}, {"distance_Å": 1.0, "all_electrons_eV": 65.6, "VASP_eV": {"Ca_pv and Cr at 400 eV": 35.38, "Ca_sv and Cr_pv at 400 eV": 79.5, "Ca_sv_GW and Cr_sv_GW at 900 eV": 84.92}, "error_in_%": {"Ca_pv and Cr at 400 eV": -46.1, "Ca_sv and Cr_pv at 400 eV": 21.2, "Ca_sv_GW and Cr_sv_GW at 900 eV": 29.4}}, {"distance_Å": 1.1, "all_electrons_eV": 40.79, "VASP_eV": {"Ca_pv and Cr at 400 eV": 21.77, "Ca_sv and Cr_pv at 400 eV": 55.94, "Ca_sv_GW and Cr_sv_GW at 900 eV": 49.61}, "error_in_%": {"Ca_pv and Cr at 400 eV": -46.6, "Ca_sv and Cr_pv at 400 eV": 37.1, "Ca_sv_GW and Cr_sv_GW at 900 eV": 21.6}}, {"distance_Å": 1.2, "all_electrons_eV": 24.91, "VASP_eV": {"Ca_pv and Cr at 400 eV": 13.72, "Ca_sv and Cr_pv at 400 eV": 36.14, "Ca_sv_GW and Cr_sv_GW at 900 eV": 28.39}, "error_in_%": {"Ca_pv and Cr at 400 eV": -44.9, "Ca_sv and Cr_pv at 400 eV": 45.1, "Ca_sv_GW and Cr_sv_GW at 900 eV": 14.0}}, {"distance_Å": 1.3, "all_electrons_eV": 14.59, "VASP_eV": {"Ca_pv and Cr at 400 eV": 8.367, "Ca_sv and Cr_pv at 400 eV": 20.55, "Ca_sv_GW and Cr_sv_GW at 900 eV": 15.78}, "error_in_%": {"Ca_pv and Cr at 400 eV": -42.7, "Ca_sv and Cr_pv at 400 eV": 40.9, "Ca_sv_GW and Cr_sv_GW at 900 eV": 8.2}}, {"distance_Å": 1.4, "all_electrons_eV": 7.975, "VASP_eV": {"Ca_pv and Cr at 400 eV": 4.738, "Ca_sv and Cr_pv at 400 eV": 10.76, "Ca_sv_GW and Cr_sv_GW at 900 eV": 8.291}, "error_in_%": {"Ca_pv and Cr at 400 eV": -40.6, "Ca_sv and Cr_pv at 400 eV": 34.9, "Ca_sv_GW and Cr_sv_GW at 900 eV": 4.0}}, {"distance_Å": 1.5, "all_electrons_eV": 3.864, "VASP_eV": {"Ca_pv and Cr at 400 eV": 2.401, "Ca_sv and Cr_pv at 400 eV": 5.211, "Ca_sv_GW and Cr_sv_GW at 900 eV": 3.907}, "error_in_%": {"Ca_pv and Cr at 400 eV": -37.9, "Ca_sv and Cr_pv at 400 eV": 34.9, "Ca_sv_GW and Cr_sv_GW at 900 eV": 1.1}}, {"distance_Å": 1.6, "all_electrons_eV": 1.422, "VASP_eV": {"Ca_pv and Cr at 400 eV": 0.934, "Ca_sv and Cr_pv at 400 eV": 2.211, "Ca_sv_GW and Cr_sv_GW at 900 eV": 1.413}}, {"distance_Å": 1.8, "all_electrons_eV": -0.669, "VASP_eV": {"Ca_pv and Cr at 400 eV": -0.498, "Ca_sv and Cr_pv at 400 eV": -0.269, "Ca_sv_GW and Cr_sv_GW at 900 eV": -0.669}}, {"distance_Å": 2.0, "all_electrons_eV": -1.242, "VASP_eV": {"Ca_pv and Cr at 400 eV": -1.041, "Ca_sv and Cr_pv at 400 eV": -1.043, "Ca_sv_GW and Cr_sv_GW at 900 eV": -1.236}}]}, "notes_on_the_results": {"doubts": ["CCSD(T) isn't given at 1.8 Å, where it probably missed its lowest state.", "At 1.3, 1.4 Å MP2 is over 1.5 eV and over 10% from CCSD(T), so its second order isn't enough there."]}, "run_times": ["a free atom's levels in PySCF, in r²SCAN and then Hartree–Fock, to choose its frozen core, 2 runs (1 atoms): 3 to 7 s each on 16 vCPUs (AMD EPYC).", "all-electron runs of a free atom in PySCF: a search of its configurations in r²SCAN, and then LDA, PBE0, ωB97M-V, Hartree–Fock, MP2 and CCSD(T), 2 runs (1 atoms): 25 to 36 s each on 16 vCPUs (AMD EPYC).", "all-electron runs of the pair at each distance in PySCF: a search of its configurations in r²SCAN, and then LDA, PBE0, ωB97M-V, Hartree–Fock, MP2 and CCSD(T) (2 atoms): 2,765 s on 16 vCPUs (AMD EPYC).", "a search of the pair's configurations, in all-electron Hartree–Fock in PySCF (2 atoms): 718 s on 16 vCPUs (Intel Xeon).", "all-electron runs of a free atom in PySCF, from each high-spin filling of its s and d orbitals: r²SCAN, LDA, PBE0, ωB97M-V, Hartree–Fock, MP2 and CCSD(T) (1 atoms): 90 s on 16 vCPUs (AMD EPYC).", "a wider search of the pair's configurations, in all-electron r²SCAN in PySCF (2 atoms): 886 s on 16 vCPUs (Intel Xeon).", "all-electron r²SCAN single points without spin in PySCF, of the pair and its atoms (2 atoms): 138 s on 16 vCPUs (Intel Xeon)."]}